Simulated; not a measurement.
{"formula": "BaSrMgAg", "space_group": "Amm2", "property": "magnetic ground state among collinear orders", "method": {"name": "r²SCAN", "program": "dft", "known_error": "On metals with no moment on V to Ni or in an f shell in our tests, it told rightly whether a magnet has a net moment or is an antiferromagnet in 4 of 7, gave moments to 7 of 18 that have no magnetic order, and made weak magnets' moments several times too large. Its competing phases and elements may have used any of our builds. Put on one zero, their energies agreed within 0.13 meV per atom in nine of ten, but about one magnetic run in fifty ended in another state."}, "caution": "Some of these results are doubtful; see the notes after them.", "values": {"magnetic_order": "ferromagnetic", "kind_of_order_is_decided_in_this_method": false, "net_moment_μB_per_formula_unit": 0.15, "magnetisation_T": 0.011, "spin_polarisation_at_fermi_level_percent": -12, "list_of_orders": [{"order": "parallel spins", "energy_meV_per_magnetic_atom": 0}, {"order": "no moments", "energy_meV_per_magnetic_atom": 3.5}]}, "structure": {"cell": {"a": 4.868, "b": 4.825, "c": 13.087}, "sites": [["Ba", "2a", 0, 0, 0], ["Sr", "2b", 0.5, 0, 0.2844], ["Mg", "2a", 0, 0, 0.7077], ["Ag", "2b", 0.5, 0, 0.5938]], "relaxed_in": "r²SCAN", "starting_structure": "a calculated one from the Alexandria database"}, "ground_state": {"method": "r²SCAN", "program": "dft", "energy_above_hull_meV_per_atom": 51}, "notes_on_the_results": {"notes": ["By their coarse meshes of k-points, the list's energies can be several meV off.", "The polarisation is averaged over about 0.1 eV, and is negative since it favours the minority spin.", "The magnetic order is undecided, since no order with opposed spins was tried. The values are for parallel spins. The moment lies between the atoms. DFT often gives a metal weak moments that the real one lacks, so this one's may not be real.", "This is the lowest state found from two collinear starts. The list's distances and energies, per Ba or Sr or Mg atom, are from rougher runs with fewer k-points, on the structure relaxed from parallel spins. With the two compared states relaxed and with the full k-points, the best other state lies 3.8 meV per Ba or Sr or Mg atom higher. Most of the moment lies outside the spheres of the atoms that count as magnetic, so these energies aren't couplings between those atoms' spins."]}}